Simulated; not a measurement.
{"formula": "SbI3", "space_group": "R-3", "property": "relaxed structure and ground state", "method": {"name": "LDA", "program": "dft", "in_general": "The crystal is relaxed with density functional theory in a plane-wave PAW code, using LDA, the local density approximation, with spin. DFT starts from a learned potential's guess (PET-MAD or PET-OMat) where that lies near the starting structure, and from the starting structure too where the guess goes far. A few collinear magnetic orders are tried wherever a moment survives, and the relaxation keeps the starting symmetry unless such an order lowers it. All this is at 0 K, for perfectly ordered crystals, without zero-point energy, spin–orbit coupling, a Hubbard U or long-range dispersion forces.", "caveats": ["Spin–orbit coupling, which is left out, may narrow this gap. In our tests on 207 iodides, pooled over methods from PBE and r²SCAN to hybrids and G₀W₀, it took 0.2 eV off the gap in the median, and up to 0.5.", "Its PAW files were made for PBE, and in tests two programs' LDA formation energies typically differed by 0.01 eV per atom, and by 0.02 in oxides."]}, "structure": {"cell": {"a": 7.283, "c": 19.881}, "sites": [["Sb", "6c", 0, 0, 0.1669], ["I", "18f", 0.002, 0.3363, 0.9217]], "relaxed_in": "LDA", "starting_structure": "a measured one from the Crystallography Open Database", "before_relaxation": {"space_group": "R-3", "cell": {"a": 7.48, "c": 20.9}, "sites": [["Sb", "6c", 0, 0, 0.182], ["I", "18f", 0.002, 0.3415, 0.9195]]}}, "values": {"volume_Å3_per_atom": 38.05, "density_g_per_cm3": 5.48, "formation_energy_eV_per_atom": -0.316, "band_gap_eV": 1.87, "least_direct_gap_eV": 1.87, "magnetic_order": "none"}, "measured": ["Measured at an unlisted temperature: a = 7.480 Å and c = 20.900 Å (Zeitschrift für Kristallographie 123, 67, 1966; COD 8104286). The relaxed volume is 9.8% smaller. In the measured cell, the relaxed fractional coordinates put every atom within 0.32 Å of its measured place."], "notes_on_the_results": {"notes": ["Relaxed SbI₃: space group R-3, 8 atoms in the primitive cell, 38.05 Å³ per atom, 5.48 g/cm³", "Neighbours: Sb has 6 I (3 at 2.98 and 3 at 3.01 Å) [SbI₆ octahedron]. I has 2 Sb at 2.98 and 3.01 Å (89° apart).", "The strongest bonds, judged by their lengths, form layers, and the shortest contact between those is I–I at 3.93 Å.", "DFT ends in this structure both from the starting structure and from a learned potential's guess.", "Formation energy: −0.316 eV per atom, from rhombohedral Sb (space group R-3m) and solid I₂ (space group Cmce).", "Magnetism: no moments survive from a start with parallel spins.", "Band gap (LDA): 1.87 eV, direct, at a point near k = (0, 0, 0.95). Spin–orbit coupling, which is left out, may narrow this gap. In our tests on 207 iodides, pooled over methods from PBE and r²SCAN to hybrids and G₀W₀, it took 0.2 eV off the gap in the median, and up to 0.5. Here k is in the reciprocal axes of the conventional cell."]}, "run_times": {"this_calculation": ["LDA single point, 2 runs (8 atoms, 3×3×3 k-mesh, spin-polarised): 8 s each on 4 vCPUs (AMD EPYC).", "LDA relaxation, 3 runs (8 atoms): from 30 s (25 k-points, 7 steps) to 50 s (3×3×3 k-mesh, 11 steps) on 4 vCPUs (Intel Xeon), summing to 2.1 min.", "LDA single point with band energies, 3 runs (8 atoms, 50 k-points): from 9 s (bands at 25 k-points) to 20 s (bands at 41 k-points) on 4 vCPUs, summing to 38 s.", "Together these used 12 vCPU-minutes."]}}